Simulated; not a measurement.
{"formula": "SrCa5Sb4", "space_group": "C2/m", "property": "relaxed structure and formation energy", "method": {"name": "r²SCAN+rVV10", "program": "dft"}, "notes": ["A learned potential took the relaxation's first steps, and DFT finished it. No distortion of lower symmetry was looked for, except any that an order of spins or orbitals brings, so the crystal may be unstable against one.", "The values with spin–orbit coupling rest on a further run, with no atom moved. All the others leave it out.", "The hull is built from a list of measured and predicted phases of these elements, in the same method. Most of those were relaxed by a learned potential and then loosely by DFT, which in a few left the potential's cell as it was.", "A label such as Ca1 counts that element's sites, in the structure's order.", "The formation energy is relative to fcc Sr (ferromagnetic in r²SCAN+rVV10, unlike the real metal; the moments lower that metal by about 8 meV per Sr atom), fcc Ca and rhombohedral Sb.", "Our list of phases has no other structure of this formula, so none was compared.", "Without spin–orbit coupling, a narrow gap in r²SCAN+rVV10 of a compound of Sb, Te, Hg or Tl can be too wide as well as too narrow."], "caution": "Some of these results are doubtful; see the notes after them.", "values": {"formation_energy_eV_per_atom": -1.149, "energy_above_hull_meV_per_atom": 82, "cohesive_energy_eV_per_atom": 3.57, "band_gap_eV": 0.51, "gap_is_direct": false, "least_direct_gap_eV": 0.64, "density_g_per_cm3": 3.74, "volume_Å3_per_atom": 34.45, "magnetic_order": "none", "formation_energy_with_spin_orbit_eV_per_atom": -1.149, "band_gap_with_spin_orbit_eV": 0.49, "least_direct_gap_with_spin_orbit_eV": 0.63, "dimensions_of_bonding": 3, "is_polar": false, "nearest_neighbours_Å": {"Ca–Sb": 3.03, "Sr–Sb": 3.32}, "neighbours": {"Sr": "6 Sb (4 at 3.32 and 2 at 3.69 Å) and 6 Ca (4 at 3.88 and 2 at 3.94 Å)", "Ca1": "6 Sb (4 at 3.19 and 2 at 3.98 Å), 4 Ca at 3.74 Å and 2 Sr at 3.94 Å", "Ca2": "4 Sb (1 at 3.03, 2 at 3.18 and 1 at 3.23 Å), 3 Ca (1 at 3.75 and 2 at 3.76 Å) and 2 Sr at 3.88 Å", "Ca3": "5 Sb at 3.14 to 3.57 Å and 6 Ca at 3.74 to 4.14 Å", "Sb1": "7 Ca (6 at 3.18 to 3.30 and 1 at 3.98 Å) and 1 Sr at 3.69 Å", "Sb2": "5 Ca (4 at 3.03 to 3.19 and 1 at 3.57 Å) and 2 Sr at 3.32 Å [1 more Ca at 4.16 Å]"}, "shortest_distances_of_other_pairs_Å": {"Sb–Sb": 3.87}, "lowest_mixture_of_other_formulas": [{"formula": "SrCa2Sb2", "space_group": "P-3m1", "share_of_atoms": 0.5, "formation_energy_eV_per_atom": -1.244, "structure_is_by_analogy": true}, {"formula": "Ca16Sb11", "space_group": "P-42_1m", "share_of_atoms": 0.386, "formation_energy_eV_per_atom": -1.224, "structure_is_from": "Alexandria"}, {"formula": "Ca5Sb3", "space_group": "Pnma", "share_of_atoms": 0.114, "formation_energy_eV_per_atom": -1.196, "structure_is_from": "the Materials Project"}], "energy_above_that_mixture_meV_per_atom": 82}, "structure": {"cell": {"a": 17.311, "b": 5.066, "c": 7.878, "beta": 94.4}, "sites": [["Sr", "2a", 0, 0, 0], ["Ca", "2c", 0, 0, 0.5], ["Ca", "4i", 0.3303, 0, 0.9979], ["Ca", "4i", 0.3425, 0, 0.5245], ["Sb", "4i", 0.19, 0, 0.2461], ["Sb", "4i", 0.4686, 0, 0.2588]], "relaxed_in": "r²SCAN+rVV10", "before_relaxation": {"source": "a calculated one from the Alexandria database", "space_group": "C2/m", "cell": {"a": 17.488, "b": 5.106, "c": 7.928, "beta": 94.25}, "sites": [["Sr", "2a", 0, 0, 0], ["Ca", "2c", 0, 0, 0.5], ["Ca", "4i", 0.3305, 0, 0.9985], ["Ca", "4i", 0.3421, 0, 0.5239], ["Sb", "4i", 0.1898, 0, 0.2462], ["Sb", "4i", 0.4688, 0, 0.2593]]}}, "notes_on_the_results": {"notes": ["With a gap as narrow as this crystal's, r²SCAN+rVV10 can put the wrong valley lowest, as it does in Ge.", "No moments survive from a start with parallel spins.", "The band gap is indirect, from the zone-boundary point k = (1, 0, 0) to a point near k = (1, 0.39, 0). The least direct gap lies at the zone-boundary point k = (1, 0, 0). Here k is in the reciprocal axes of the conventional cell."], "on_the_method": {"known_error": "On compounds with a large volume per atom in our tests, it missed measured formation enthalpies by 0.06 eV per atom and volumes by 1.7% on average. Its competing phases and elements may have used any of our builds. Put on one zero, their energies agreed within 0.13 meV per atom in nine of ten, but about one magnetic run in fifty ended in another state."}}, "run_times": {"relaxation_and_ground_state": ["The learned potential PET-MAD, first guess at the structure, which DFT may not use (10 atoms): 17 s on 4 vCPUs (AMD EPYC).", "r²SCAN+rVV10 single point, 2 runs (10 atoms): 9 s (48 k-points) and 19 s (30 k-points, spin-polarised) on 4 vCPUs (AMD EPYC).", "r²SCAN+rVV10 single point (10 atoms, 128 k-points): 9 s on 16 vCPUs (AMD EPYC).", "r²SCAN+rVV10 relaxation (10 atoms, 60 k-points, 7 steps): 13 s on 16 vCPUs (AMD EPYC).", "r²SCAN+rVV10 single point with band energies (10 atoms, 72 k-points, bands at 113 k-points): 17 s on 16 vCPUs (AMD EPYC).", "r²SCAN+rVV10 single point with band energies, 2 runs (10 atoms, 72 k-points): 18 s (bands at 15 k-points) and 20 s (bands at 13 k-points) on 4 vCPUs (AMD EPYC).", "r²SCAN+rVV10+SOC single point with band energies (10 atoms, 48 k-points, bands at 10 k-points): 14 s on 16 vCPUs (AMD EPYC).", "Together these used 20 vCPU-minutes."]}}